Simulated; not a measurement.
{"formula": "Y2CuTiS5", "space_group": "Cmc2_1", "property": "electric field gradients and quadrupole couplings", "method": {"name": "r²SCAN", "program": "dft", "known_error": "In our tests on 74 crystals, none a known magnet or with a U, 83 quadrupole couplings lay typically 10% from the measured ones, but small ones can be far off, and in four salts with nearly degenerate d orbitals Fe's Mössbauer splittings were mostly 1.6 to 3 times too large."}, "notes": ["The gradients are for atoms at rest. Vzz is the tensor's principal value of largest size. A coupling is the size of eQVzz/h, for the isotope's tabulated quadrupole moment Q (Stone, IAEA, INDC(NDS)-0833, 2021). A site's number counts its element's sites in the structure's order.", "The gradients are those of the magnetic state, whose order, uneven filling of the orbitals or slight distortion can give a site a gradient or an asymmetry that the structure's symmetry forbids. Where it makes a site's atoms differ, the largest is given. An NQR line leaves out the hyperfine field of that order, which would split it.", "The remaining notes are on the crystal's structure and ground state.", "r²SCAN can choose the wrong magnetic order, or give one to a crystal that really has none."], "caution": "Some of these results are doubtful; see the notes after them.", "structure": {"cell": {"a": 3.751, "b": 16.056, "c": 11.198}, "sites": [["Y", "4a", 0, 0.1131, 0], ["Y", "4a", 0, 0.1287, 0.3832], ["Cu", "4a", 0, 0.4352, 0.2418], ["Ti", "4a", 0, 0.1915, 0.6773], ["S", "4a", 0, 0.0488, 0.6343], ["S", "4a", 0, 0.2879, 0.0249], ["S", "4a", 0, 0.3064, 0.3327], ["S", "4a", 0, 0.3513, 0.6861], ["S", "4a", 0, 0.4967, 0.9155]], "relaxed_in": "r²SCAN", "starting_structure": "a calculated one from the Alexandria database"}, "values": {"sites": {"Y1": {"Vzz_1e21_V_per_m2": 4.06, "asymmetry": 0.87}, "Y2": {"Vzz_1e21_V_per_m2": -3.14, "asymmetry": 0.7}, "Cu": {"Vzz_1e21_V_per_m2": 5.96, "asymmetry": 0.27, "Vzz_axis": "towards a neighbouring S", "isotope": "63Cu", "quadrupole_coupling_size_MHz": 31.7, "highest_NQR_line_MHz": 16.0}, "Ti": {"Vzz_1e21_V_per_m2": 2.39, "asymmetry": 0.45, "isotope": "49Ti", "quadrupole_coupling_size_MHz": 14.3, "highest_NQR_line_MHz": 3.0}, "S1": {"Vzz_1e21_V_per_m2": -2.9, "asymmetry": 0.11, "isotope": "33S", "quadrupole_coupling_size_MHz": 4.86, "highest_NQR_line_MHz": 2.43}, "S2": {"Vzz_1e21_V_per_m2": -3.1, "asymmetry": 0.38, "isotope": "33S", "quadrupole_coupling_size_MHz": 5.2, "highest_NQR_line_MHz": 2.66}, "S3": {"Vzz_1e21_V_per_m2": 1.67, "asymmetry": 0.27, "isotope": "33S", "quadrupole_coupling_size_MHz": 2.8, "highest_NQR_line_MHz": 1.42}, "S4": {"Vzz_1e21_V_per_m2": 2.48, "asymmetry": 0.8, "isotope": "33S", "quadrupole_coupling_size_MHz": 4.16, "highest_NQR_line_MHz": 2.29}, "S5": {"Vzz_1e21_V_per_m2": 1.01, "asymmetry": 0.38, "isotope": "33S", "quadrupole_coupling_size_MHz": 1.7, "highest_NQR_line_MHz": 0.871}}}, "ground_state": {"method": "r²SCAN", "program": "dft", "energy_above_hull_meV_per_atom": 67, "magnetic_order": "antiferromagnetic"}, "notes_on_the_results": {"notes": ["By Löwdin's projections, Cu's d orbitals hold 9.71 electrons, and dxy + dx²−y² − (dxz + dyz)/2 − dz² is +0.03, with z along the axis of Vzz. These counts move charge from anions to cations, so they compare only between sites with like neighbours, and to about 0.03 electron. A positive imbalance makes Vzz more positive, but uneven p orbitals, which aren't counted, often outweigh it.", "Where the asymmetry is near 1, Vzz's sign and axis say little.", "The remaining notes are on the crystal's structure and ground state.", "Without a U, the gap in r²SCAN of a compound with moments on an open d shell can be several times too narrow."]}, "run_times": {"this_property": ["r²SCAN single point with electric field gradients (36 atoms, 60 k-points, spin-polarised): 89 s on 16 vCPUs (AMD EPYC).", "r²SCAN single point (36 atoms, 60 k-points, spin-polarised): 1.8 min on 16 vCPUs (AMD EPYC).", "Together these used 52 vCPU-minutes."]}}